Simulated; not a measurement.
{"formula": "Sr2Pt4InSb3", "space_group": "P-4m2", "property": "electric field gradients and quadrupole couplings", "method": {"name": "r²SCAN", "program": "our DFT code", "known_error": "In our tests on 74 crystals, 83 quadrupole couplings of various elements lay typically 10% from the measured ones, and within 25% four times in five, though small ones can be far off."}, "notes": ["The gradients are for atoms at rest. Vzz is the tensor's principal value of largest size. A coupling is the size of eQVzz/h, for the isotope's tabulated quadrupole moment Q (Stone, IAEA, INDC(NDS)-0833, 2021). A site's number counts its element's sites in the structure's order. The gradients are calculated with harder PAW data than usual, which can change the gradients at elements other than Pt by about a tenth.", "Spin–orbit coupling is left out, which can move the gradients at and beside Pt, In and Sb. In our tests it moved some heavy elements' by next to nothing, and Bi's in Bi₂Se₃ by over half."], "caution": "Some of these results are doubtful; see the notes after them.", "values": {"sites": {"Sr": {"Vzz_1e21_V_per_m2": -1.18, "asymmetry": 0.63, "isotope": "87Sr", "quadrupole_coupling_size_MHz": 8.67, "highest_NQR_line_MHz": 1.4}, "In": {"Vzz_1e21_V_per_m2": -6.82, "asymmetry": 0.0, "isotope": "115In", "quadrupole_coupling_size_MHz": 127, "highest_NQR_line_MHz": 21.2}, "Sb1": {"Vzz_1e21_V_per_m2": -10.1, "asymmetry": 0.0, "isotope": "121Sb", "quadrupole_coupling_size_MHz": 133, "highest_NQR_line_MHz": 39.9}, "Sb2": {"Vzz_1e21_V_per_m2": -1.29, "asymmetry": 0.28, "isotope": "121Sb", "quadrupole_coupling_size_MHz": 16.9, "highest_NQR_line_MHz": 4.99}}}, "structure": {"cell": {"a": 4.648, "c": 10.713}, "sites": [["Sr", "2g", 0, 0.5, 0.2416], ["Pt", "1a", 0, 0, 0], ["Pt", "1b", 0.5, 0.5, 0], ["Pt", "2g", 0, 0.5, 0.6287], ["In", "1c", 0.5, 0.5, 0.5], ["Sb", "1d", 0, 0, 0.5], ["Sb", "2g", 0, 0.5, 0.874]], "relaxed_in": "r²SCAN", "starting_structure": "a calculated one from the Alexandria database"}, "ground_state": {"method": "r²SCAN", "program": "our DFT code", "energy_above_hull_meV_per_atom": 18, "magnetic_order": "none"}, "notes_on_the_results": {"notes": ["At Pt1, a coarser mesh of k-points changes the gradient by 12%.", "By Löwdin's projections, Pt1's d orbitals hold 9.15 electrons, and dxy + dx²−y² − (dxz + dyz)/2 − dz² is +0.01, with z along the axis of Vzz; Pt2's d orbitals hold 9.15 electrons, and dxy + dx²−y² − (dxz + dyz)/2 − dz² is 0.00, with z along the axis of Vzz; Pt3's d orbitals hold 9.11 electrons, and dxy + dx²−y² − (dxz + dyz)/2 − dz² is +0.02, with z along the axis of Vzz. These counts move charge from anions to cations, so they compare only between sites with like neighbours, and to about 0.03 electron. A positive imbalance makes Vzz more positive, but uneven p orbitals, which aren't counted, often outweigh it.", "The gradient at Pt1, Pt2 and Pt3 is what is left of large parts that cancel. In our repeats of gradients over 0.3 × 10²¹ V/m² that passed our other checks, our DFT code's and VASP's sizes differed by over a quarter at 3 of 36 sites of Pd and 12 of 55 of Pt.", "At Sr, In, Sb1 and Sb2, a coarser mesh of k-points may change the gradient by up to a quarter, or by 0.04 × 10²¹ V/m² where it is small."]}, "run_times": {"this_property": ["Our DFT code, r²SCAN single point with electric field gradients (10 atoms, 1,690 k-points, 800 eV cutoff): 84 s on 16 vCPUs (AMD EPYC).", "Our DFT code, r²SCAN single point with electric field gradients (10 atoms, 784 k-points, 800 eV cutoff): 2.4 min on 4 vCPUs (AMD EPYC).", "Our DFT code, r²SCAN single point (10 atoms, 384 k-points): 49 s on 4 vCPUs (AMD EPYC).", "Together these used 35 vCPU-minutes."]}}